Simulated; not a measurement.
{"formula": "BiFeO3", "space_group": "Pnma", "property": "Raman spectrum", "method": {"name": "harmonic modes at Γ, from force constants by displacements in r²SCAN+U, and Raman tensors by perturbation theory in PBEsol, with Placzek's formula for a powder's areas at 532 nm and 300 K, off resonance", "program": "The DFT code, with our own scripts for the modes, their symmetries and their areas", "known_error": "In our tests on 11 magnets with a gap, ten of them with a U, half of 62 measured Raman lines were met within 1.2%, and nine in ten within 3.8%."}, "notes": ["Strongest means of largest area. Widths aren't calculated, and a narrow line may stand taller.", "At third order the DFT code takes a magnet only in a GGA without a U, whose gap is usually far too narrow, and the response may then be several times too large. So the lines' areas, the permittivity and any longitudinal frequency are unsettled, and nothing that rests on them counts as a value.", "Only a few kinds of bond are examined in naming a mode's motion, so it may also stretch others.", "Scattering by magnons is left out.", "Wavevectors q are in the reciprocal axes of the conventional cell.", "The vibrations are calculated without spin–orbit coupling, which can shift them with such heavy atoms.", "The remaining notes are on the crystal's structure and ground state.", "A real form can lie above another if it is made at high pressure or temperature. DFT can also misrank two forms, as r²SCAN puts rutile above anatase, and hcp Co above bcc.", "In our tests on oxides, the gap in r²SCAN with a U missed measured ones by 0.5 eV on average, and was about as often too wide as too narrow.", "With spin–orbit coupling a gap in r²SCAN+U is usually too narrow, so it needn't be nearer the real one than the gap without.", "r²SCAN+U can choose the wrong magnetic order, or give one to a crystal that really has none."], "caution": "Some of these results are doubtful; see the notes after them.", "structure": {"cell": {"a": 5.664, "b": 7.81, "c": 5.436}, "sites": [["Bi", "4c", 0.0484, 0.25, 0.4916], ["Fe", "4a", 0, 0, 0], ["O", "4c", 0.4719, 0.25, 0.5961], ["O", "8d", 0.1989, 0.5461, 0.6945]], "relaxed_in": "r²SCAN+U (U = 2.5 eV on Fe)", "starting_structure": "a calculated one from the Materials Project"}, "values": {"lines_allowed_by_symmetry": 24, "strongest_line_cm-1": null, "strongest_line_percent_of_area": null, "strongest_line_efficiency_1e-9_per_cm_per_sr": null, "total_efficiency_1e-9_per_cm_per_sr": null, "lines": [{"frequency_cm-1": 53, "symmetry": "B3g", "area_percent_of_strongest": null, "kinetic_energy_and_motion": "Bi 91%"}, {"frequency_cm-1": 71, "symmetry": "B2g", "area_percent_of_strongest": null, "kinetic_energy_and_motion": "Bi 99%"}, {"frequency_cm-1": 73, "symmetry": "Ag", "area_percent_of_strongest": null, "kinetic_energy_and_motion": "Bi 100%"}, {"frequency_cm-1": 95, "symmetry": "Ag", "area_percent_of_strongest": null, "kinetic_energy_and_motion": "Bi 91%"}, {"frequency_cm-1": 107, "symmetry": "B2g", "area_percent_of_strongest": null, "kinetic_energy_and_motion": "Bi 98%"}, {"frequency_cm-1": 130, "symmetry": "B1g", "area_percent_of_strongest": null, "kinetic_energy_and_motion": "Bi 93%"}, {"frequency_cm-1": 195, "symmetry": "B1g", "area_percent_of_strongest": null, "kinetic_energy_and_motion": "O 98%"}, {"frequency_cm-1": 222, "symmetry": "Ag", "area_percent_of_strongest": null, "kinetic_energy_and_motion": "O 93%"}, {"frequency_cm-1": 243, "symmetry": "B2g", "area_percent_of_strongest": null, "kinetic_energy_and_motion": "O 99%"}, {"frequency_cm-1": 269, "symmetry": "B3g", "area_percent_of_strongest": null, "kinetic_energy_and_motion": "O 91%"}, {"frequency_cm-1": 289, "symmetry": "Ag", "area_percent_of_strongest": null, "kinetic_energy_and_motion": "O 99%"}, {"frequency_cm-1": 309, "symmetry": "B2g", "area_percent_of_strongest": null, "kinetic_energy_and_motion": "O 99%"}, {"frequency_cm-1": 318, "symmetry": "Ag", "area_percent_of_strongest": null, "kinetic_energy_and_motion": "O 99%"}, {"frequency_cm-1": 323, "symmetry": "B1g", "area_percent_of_strongest": null, "kinetic_energy_and_motion": "O 97%"}, {"frequency_cm-1": 360, "symmetry": "B2g", "area_percent_of_strongest": null, "kinetic_energy_and_motion": "O 99%"}, {"frequency_cm-1": 385, "symmetry": "Ag", "area_percent_of_strongest": null, "kinetic_energy_and_motion": "O 100%; stretches Fe–O"}, {"frequency_cm-1": 389, "symmetry": "B1g", "area_percent_of_strongest": null, "kinetic_energy_and_motion": "O 100%; stretches Fe–O"}, {"frequency_cm-1": 392, "symmetry": "B3g", "area_percent_of_strongest": null, "kinetic_energy_and_motion": "O 100%"}, {"frequency_cm-1": 398, "symmetry": "Ag", "area_percent_of_strongest": null, "kinetic_energy_and_motion": "O 100%; stretches Fe–O"}, {"frequency_cm-1": 400, "symmetry": "B3g", "area_percent_of_strongest": null, "kinetic_energy_and_motion": "O 100%; stretches Fe–O"}, {"frequency_cm-1": 482, "symmetry": "B2g", "area_percent_of_strongest": null, "kinetic_energy_and_motion": "O 100%"}, {"frequency_cm-1": 561, "symmetry": "B1g", "area_percent_of_strongest": null, "kinetic_energy_and_motion": "O 98%; stretches Fe–O"}, {"frequency_cm-1": 582, "symmetry": "B2g", "area_percent_of_strongest": null, "kinetic_energy_and_motion": "O 100%; stretches Fe–O"}, {"frequency_cm-1": 616, "symmetry": "B3g", "area_percent_of_strongest": null, "kinetic_energy_and_motion": "O 100%; stretches Fe–O"}], "optical_modes_by_where_symmetry_allows_them": {"Raman": "7Ag + 5B1g + 7B2g + 5B3g", "infrared": "9B1u + 7B2u + 9B3u", "neither Raman nor infrared": "8Au"}, "mean_electronic_permittivity_in_PBEsol": null}, "ground_state": {"method": "r²SCAN+U", "program": "dft", "energy_above_hull_meV_per_atom": 23, "magnetic_order": "antiferromagnetic"}, "notes_on_the_results": {"notes": ["By the unsettled areas, the line of largest area, at 107 cm⁻¹ and of symmetry B2g, has an efficiency of 5576 × 10⁻⁹ per cm and steradian, and 23% of the area of all the lines. Together, they have 24622 × 10⁻⁹ per cm and steradian.", "In the vibration at 107 cm⁻¹, with the largest move of an atom taken as 0.1 Å, the first-order changes of length include −0.09 to +0.09 Å for Bi–O (2.28 to 2.70 Å long, and changing most at 2.46).", "For the three strongest lines by the unsettled areas, the sites with at least 15% of the kinetic energy are: Bi (98%) in the B2g line at 107 cm⁻¹; O1 (86%) in the Ag line at 289 cm⁻¹; O2 (69%) and O1 (30%) in the B2g line at 243 cm⁻¹. An element's sites are numbered in the structure's order.", "With a least direct gap of only 0.58 eV in PBEsol, the Raman strengths are rough, and in our test a gap of 1.2 eV gave ZnO the wrong strongest line. They grow fast as a gap narrows, so any error in the gap shows in them, and a laser of 2.33 eV that is near the real gap, or above it, gives other strengths, by resonance.", "The lowest frequency is too near zero to tell whether the crystal would distort, since for such a vibration a real one under 52 cm⁻¹ can't be told from an imaginary one.", "An imaginary mode, B2u at 25i cm⁻¹, isn't Raman-active, and so isn't among the lines.", "Its harmonic spectrum, by frozen waves, has a mode of 40i cm⁻¹ at q = (0, 1/2, 1/2), so the crystal may distort at 0 K, and all of this is for the undistorted structure.", "The remaining notes are on the crystal's structure and ground state.", "Another structure of this formula, a measured one (COD 2102909) in space group R3c, lies 19 meV per atom below the crystal."]}, "run_times": {"this_property": ["r²SCAN+U finite-difference Γ-point phonons with their ground state (20 atoms, 72 k-points, spin-polarised): 7.4 min on 16 vCPUs (AMD EPYC).", "PBEsol single point (20 atoms, 36 k-points, spin-polarised): 13 s on 4 vCPUs (AMD EPYC).", "PBEsol single point (20 atoms, 180 k-points, spin-polarised): 13 s on 16 vCPUs (AMD EPYC).", "PBEsol DFPT Raman tensors and χ⁽²⁾ with their ground state (20 atoms, 60 k-points, 800-point k-mesh for the field's response in a reduced basis, spin-polarised): 2.4 h on 32 vCPUs (AMD EPYC).", "PBEsol single point with band energies, 2 runs (20 atoms, 180 k-points, spin-polarised): 17 s (bands at 27 k-points) and 35 s (bands at 165 k-points) on 16 vCPUs (AMD EPYC).", "Together these used 79 vCPU-hours."]}}